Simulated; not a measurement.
{"formula": "Sr2Mg2Zn", "space_group": "C2/c", "property": "plasma frequency and Fermi velocity", "method": {"name": "r²SCAN", "program": "The DFT code and BoltzTraP2 26.3.1", "known_error": "In our tests on 28 metals, its plasma frequencies missed the measured ones by 13% in the median and were mostly too high, most of all in the magnets Fe and FeSn, at 1.7 and 2.6 times the measured."}, "notes": ["BoltzTraP2 interpolated the bands from 10610 irreducible k-points. The sums over the Fermi surface are at 300 K, without spin–orbit coupling. The plasma frequency is Drude's, unscreened. All electrons are taken to have one mean free path λ, which isn't calculated. Correlations that make electrons heavier are left out."], "structure": {"cell": {"a": 11.757, "b": 7.173, "c": 7.921, "beta": 109.02}, "sites": [["Sr", "8f", 0.1634, 0.0845, 0.1431], ["Mg", "8f", 0.0894, 0.3843, 0.456], ["Zn", "4e", 0, 0.7126, 0.25]], "relaxed_in": "r²SCAN", "starting_structure": "a calculated one from the Alexandria database"}, "values": {"plasma_frequency_eV": 3.16, "rms_fermi_velocity_1e5_m_per_s": 4.06, "resistivity_times_mean_free_path_1e-16_ohm_m2": 21.6, "lowest_plasma_frequency_eV": 2.16, "highest_plasma_frequency_eV": 4.1, "resistivity_times_mean_free_path_along_best_axis_1e-16_ohm_m2": 13.8, "resistivity_times_mean_free_path_along_worst_axis_1e-16_ohm_m2": 39.8}, "ground_state": {"method": "r²SCAN", "program": "dft", "energy_above_hull_meV_per_atom": 57, "magnetic_order": "none"}, "notes_on_the_results": {"notes": ["The plasma frequency is 4.10 eV at 20° from c, 2.91 along b and 2.16 at 20° from the normal to the bc plane, with a root mean square of 3.16. On their own k-mesh, these sums have 0.73 states per eV and atom at the Fermi level.", "The resistivity times λ is 13.8 × 10⁻¹⁶ Ω m² at 21° from c, 24.2 along b and 39.8 along [101], with a harmonic mean of 21.6."]}, "run_times": {"this_property": ["r²SCAN single point with band energies, 16 runs (10 atoms, 144 k-points): from 7 s (bands at 72 k-points) to 69 s (bands at 2,122 k-points) on 16 vCPUs (AMD EPYC), summing to 9.4 min.", "BoltzTraP2, band interpolation and Boltzmann transport, 4 runs (10 atoms, 7 bands): from 2 s (72 irreducible k-points) to 8 s (1,357 irreducible k-points) on 4 vCPUs (AMD EPYC), summing to 17 s.", "BoltzTraP2, band interpolation and Boltzmann transport, 2 runs (10 atoms, 7 bands): 48 s (3,775 irreducible k-points) and 7.0 min (10,610 irreducible k-points) on 32 vCPUs (AMD EPYC).", "Together these used 6.7 vCPU-hours."]}}